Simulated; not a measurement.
{"formula": "SrPdTeO6", "space_group": "P312", "property": "Pockels effect", "method": {"name": "r²SCAN perturbation theory for χ⁽²⁾, the Raman tensors, the Born charges and the vibrations at Γ, in a clamped cell at 0 K and at low optical frequency", "program": "The DFT code, with our own scripts for combining those by Veithen, Gonze and Ghosez's formula", "known_error": "In our tests on ten bulk crystals with gaps over 1.5 eV in r²SCAN, a main entry was typically 16% from the measured one and 0.6 to 1.3 times it, but three or four times off against films of AlN and GaN, and other entries were rougher."}, "notes": ["r is in Voigt's notation, with x along a and z along c. Symmetry gives the entries that aren't listed, and all change sign in the inverted crystal.", "Each largest value is over all polarisations of the light and directions of the field. The field's sense, which isn't given, is the one that makes r positive, and its parts' signs follow that.", "A field E changes the refractive index n by −n³rE/2.", "The values leave out spin–orbit coupling.", "The remaining notes are on the crystal's structure and ground state.", "In our tests on compounds of Rh, Ir, Pd, Pt or Au with oxygen or a halogen, the gap in r²SCAN was typically 30 to 50% narrower than HSE06's, which may itself be too wide."], "values": {"largest_r_pm_per_V": 1.22, "largest_n3r_pm_per_V": 14.1, "largest_n3r_over_the_permittivity_along_the_field_pm_per_V": 1.29, "of_the_largest_r": {"light_polarised": "at θ = 86° from z and φ = 0° from x", "field": "at θ = 90° from z and φ = 90° from x", "electrons_part_pm_per_V": 1.7, "ions_part_pm_per_V": -0.48, "clamped_permittivity_along_the_field": 10.9, "vibrations_that_give_most": [{"frequency_cm-1": 225, "part_pm_per_V": -0.21, "kinetic_energy": "97% on O"}, {"frequency_cm-1": 316, "part_pm_per_V": 0.2, "kinetic_energy": "53% on O and 39% on Te"}, {"frequency_cm-1": 127, "part_pm_per_V": -0.17, "kinetic_energy": "78% on Sr"}]}, "r_pm_per_V": {"r22": -1.22, "r41": -0.09}, "electrons_parts_pm_per_V": {"r22": -1.71, "r41": 0.0}, "ions_parts_pm_per_V": {"r22": 0.5, "r41": -0.09}, "refractive_indices_for_light_polarised": {"across c": 2.262, "along c": 1.774}}, "structure": {"cell": {"a": 5.193, "c": 5.425}, "sites": [["Sr", "1a", 0, 0, 0], ["Pd", "1d", "1/3", "2/3", 0.5], ["Te", "1f", "2/3", "1/3", 0.5], ["O", "6l", 0.3756, 0.0094, 0.7004]], "relaxed_in": "r²SCAN", "starting_structure": "a calculated one, made by putting other elements into a structure from the Materials Project or the Crystallography Open Database and relaxing it with the learned potential PET-OMat"}, "ground_state": {"method": "r²SCAN", "program": "dft", "energy_above_hull_meV_per_atom": 0, "magnetic_order": "none"}, "notes_on_the_results": {"notes": ["The electrons' response keeps r²SCAN's own gap, which is about 2.2 eV on its k-mesh, though a mesh can miss the band edges. The cell is clamped, as above its acoustic resonances, so the part that a piezoelectric strain adds is left out.", "The product n³r is largest for about the same light and field as r.", "The ratio of n³r to the clamped permittivity along the field is largest for about the same light and field as r."]}, "run_times": {"this_property": ["r²SCAN DFPT Raman tensors and χ⁽²⁾ with their ground state (9 atoms, 5×5×5 k-mesh, further k-points of its own for the field's response): 41 s on 16 vCPUs (AMD EPYC).", "r²SCAN DFPT Γ-point phonons, permittivity and Born charges with their ground state (9 atoms, 150 k-points, further k-points of its own for the field's response): 21 s on 16 vCPUs (AMD EPYC).", "Together these used 17 vCPU-minutes."]}}